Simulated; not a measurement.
{"formula": "Zr(HPO3)2", "space_group": "P-3m1", "property": "Bader charges", "method": {"name": "r²SCAN+rVV10, with Bader's analysis of the density", "program": "our DFT code", "known_error": "In our tests on over 100 crystals, our DFT code's and VASP's mean charges of an element differed by 0.01 e in the median, and by about 0.3 e at most, in perchlorates, where our DFT code's match a calculation with all the electrons."}, "notes": ["A Bader charge is not an oxidation state: in a salt it's usually smaller, and in an alloy it also counts how the atoms share the space.", "Our own script averages the atoms' charges, and gives any maximum of the density on a bond between two like atoms of a non-metal or metalloid to those atoms.", "The remaining notes are on the crystal's structure and ground state.", "The gap in r²SCAN+rVV10 is typically 20 to 30% too narrow, by our tests."], "caution": "The crystal's structure or ground state is in some doubt; see the notes after the results.", "structure": {"cell": {"a": 5.466, "c": 5.241}, "sites": [["Zr", "1a", 0, 0, 0], ["H", "2d", "1/3", "2/3", 0.4232], ["P", "2d", "1/3", "2/3", 0.6895], ["O", "6i", 0.1796, 0.8204, 0.7746]], "relaxed_in": "r²SCAN+rVV10", "starting_structure": "a measured one from the Crystallography Open Database"}, "values": {"mean_charges_e": {"Zr": 2.84, "H": -0.57, "P": 3.7, "O": -1.52}, "mean_basin_volumes_Å3": {"Zr": 10.0, "H": 9.3, "P": 3.6, "O": 16.7}}, "ground_state": {"method": "r²SCAN+rVV10", "program": "our DFT code", "energy_above_hull_meV_per_atom": 0, "magnetic_order": "none"}, "notes_on_the_results": {"notes": ["The remaining notes are on the crystal's structure and ground state.", "Its cell's c ends 6% shorter than in the measured structure from which it began. The calculation leaves out thermal and zero-point expansion."]}, "run_times": {"this_property": ["Our DFT code, r²SCAN+rVV10 single point with Bader charges (11 atoms, 336 k-points): 11 s on 4 vCPUs (AMD EPYC)."]}}